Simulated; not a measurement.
{"formula": "BaAg2GaO4", "space_group": "I222", "property": "relaxed structure and formation energy", "method": {"name": "r²SCAN", "program": "dft", "known_error": "On oxides and halides in our tests, it missed measured formation enthalpies by 0.07 eV per atom and volumes by 1% on average. Its competing phases and elements may have used any of our builds. Put on one zero, their energies agreed within 0.13 meV per atom in nine of ten, but about one magnetic run in fifty ended in another state."}, "notes": ["A learned potential took the relaxation's first steps, and DFT finished it. No distortion of lower symmetry was looked for, except any that an order of spins or orbitals brings, so the crystal may be unstable against one.", "The hull is built from a list of measured and predicted phases of these elements, in the same method. Most of those were relaxed by a learned potential and then loosely by DFT, which in a few left the potential's cell as it was.", "In our tests the cohesive energies of 22 transition metals missed by 0.4 eV per atom on average, and a compound carries its elements' errors in proportion.", "The states at the Fermi level are averaged over about 0.1 eV.", "Our list of phases has no other structure of this formula, so none was compared."], "caution": "Some of these results are doubtful; see the notes after them.", "structure": {"cell": {"a": 5.783, "b": 5.979, "c": 6.902}, "sites": [["Ag", "4i", 0, 0, 0.2918], ["Ba", "2b", 0.5, 0, 0], ["Ga", "2d", 0, 0.5, 0], ["O", "8k", 0.1837, 0.3201, 0.1592]], "relaxed_in": "r²SCAN", "before_relaxation": {"source": "a calculated one from the Alexandria database", "space_group": "I222", "cell": {"a": 5.864, "b": 6.07, "c": 7.027}, "sites": [["Ag", "4i", 0, 0, 0.2904], ["Ba", "2b", 0.5, 0, 0], ["Ga", "2d", 0, 0.5, 0], ["O", "8k", 0.1835, 0.3208, 0.159]]}}, "values": {"formation_energy_eV_per_atom": -1.47, "energy_above_hull_meV_per_atom": 76, "cohesive_energy_eV_per_atom": 4.22, "band_gap_eV": 0.0, "states_at_fermi_level_per_eV_per_atom": 0.45, "unenhanced_sommerfeld_coefficient_mJ_per_K2_per_mol_of_atoms": 1.06, "density_g_per_cm3": 6.77, "volume_Å3_per_atom": 14.92, "magnetic_order": "none", "dimensions_of_bonding": 3, "is_polar": false, "nearest_neighbours_Å": {"Ga–O": 1.87, "Ag–O": 2.15, "Ba–O": 2.8}, "neighbours": {"Ag": "4 O (2 at 2.15 and 2 at 2.37 Å) and 1 Ag at 2.87 Å [AgO₄, with angles of 92, 95, 135 and 162°]", "Ba": "8 O (4 at 2.80 and 4 at 2.87 Å) [BaO₈ triangular dodecahedron]", "Ga": "4 O at 1.87 Å [GaO₄ tetrahedron]", "O": "1 Ga at 1.87 Å, 2 Ag at 2.15 and 2.37 Å and 2 Ba at 2.80 and 2.87 Å"}, "shortest_distances_of_other_pairs_Å": {"Ag–Ga": 3.23, "Ag–Ba": 3.32, "Ba–Ga": 3.45}, "lowest_mixture_of_other_formulas": [{"formula": "BaAg2O4", "space_group": "I4_1/a", "share_of_atoms": 0.312, "formation_energy_eV_per_atom": -1.074, "structure_is_by_analogy": true}, {"formula": "Ba3Ga4O9", "space_group": "P-1", "share_of_atoms": 0.286, "formation_energy_eV_per_atom": -2.528, "structure_is_from": "the Materials Project"}, {"formula": "Ag3O", "space_group": "P-31m", "share_of_atoms": 0.214, "formation_energy_eV_per_atom": -0.128, "structure_is_from": "the Materials Project"}, {"formula": "BaGa2O4", "space_group": "Cmc2_1", "share_of_atoms": 0.188, "formation_energy_eV_per_atom": -2.454, "structure_is_by_analogy": true}], "energy_above_that_mixture_meV_per_atom": 76}, "notes_on_the_results": {"notes": ["Through its 4 O, Ag shares edges with 4 Ba, and corners with 4 Ag (Ag–O–Ag 136°) and 4 Ga. Through its 8 O, Ba shares edges with 8 Ag and 2 Ga, and corners with 8 Ba and 4 Ga. Through its 4 O, Ga shares edges with 2 Ba, and corners with 8 Ag and 4 Ba.", "The formation energy is relative to fcc Ag, bcc Ba, α-Ga and O₂ molecules.", "No lower state came from starting with parallel or opposed spins. The first, coarse run had moments, which died in the relaxation.", "By the formula's charges, there are holes on its Ag or its anions, which r²SCAN may spread too far. So the real crystal may have moments or a gap, as most other salts with such holes do in our calculations."]}, "run_times": {"relaxation_and_ground_state": ["The learned potential PET-MAD, first guess at the structure, which DFT may not use (8 atoms): 12 s on 4 vCPUs (AMD EPYC).", "r²SCAN single point, 12 runs: from 12 s (8 atoms, 6×6×6 k-mesh, light settings) to 32 s (16 atoms, 108 k-points, spin-polarised, light settings) on 4 vCPUs (AMD EPYC), summing to 4.9 min.", "r²SCAN single point, 4 runs (16 atoms, 108 k-points, spin-polarised, light settings): 11 to 15 s each on 16 vCPUs (AMD EPYC), summing to 49 s.", "r²SCAN relaxation, 2 runs (8 atoms, 7×7×7 k-mesh, spin-polarised, 8 steps): 24 to 25 s each on 16 vCPUs (AMD EPYC).", "r²SCAN single point with band energies (8 atoms, 432 k-points, bands at 280 k-points): 16 s on 16 vCPUs (AMD EPYC).", "Together these used 51 vCPU-minutes."]}}